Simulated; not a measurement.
{"formula": "Cr2Fe3Ge2", "space_group": "R3m", "property": "plasma frequency and Fermi velocity", "method": {"name": "r²SCAN", "program": "The DFT code and BoltzTraP2 26.3.1", "known_error": "In our tests on 28 metals, its plasma frequencies missed the measured ones by 13% in the median and were mostly too high, most of all in the magnets Fe and FeSn, at 1.7 and 2.6 times the measured."}, "notes": ["BoltzTraP2 interpolated the bands from 264 irreducible k-points. The sums over the Fermi surface are at 300 K, without spin–orbit coupling. The plasma frequency is Drude's, unscreened. All electrons are taken to have one mean free path λ, which isn't calculated. Correlations that make electrons heavier are left out.", "These are the figures of the magnetic order that is given, and can change much with that order.", "The remaining notes are on the crystal's structure and ground state.", "r²SCAN puts the magnetic metals Cr, Fe and Co too low in energy beside many of their compounds, so one that has been made can seem unstable, most of all where that element is among its competing phases.", "r²SCAN can give a metal moments that are too large, or that the real one lacks, and can choose the wrong order."], "caution": "The crystal's structure or ground state is in some doubt; see the notes after the results.", "structure": {"cell": {"a": 4.092, "c": 19.329}, "sites": [["Cr", "3a", 0, 0, 0], ["Cr", "3a", 0, 0, 0.4382], ["Fe", "3a", 0, 0, 0.1406], ["Fe", "3a", 0, 0, 0.5716], ["Fe", "3a", 0, 0, 0.8602], ["Ge", "3a", 0, 0, 0.2665], ["Ge", "3a", 0, 0, 0.7252]], "relaxed_in": "r²SCAN", "starting_structure": "a calculated one from the Open Quantum Materials Database"}, "values": {"plasma_frequency_eV": 2.45, "rms_fermi_velocity_1e5_m_per_s": 3.14, "resistivity_times_mean_free_path_1e-16_ohm_m2": 33.0, "lowest_plasma_frequency_eV": 1.47, "highest_plasma_frequency_eV": 2.81, "resistivity_times_mean_free_path_along_best_axis_1e-16_ohm_m2": 26.6, "resistivity_times_mean_free_path_along_worst_axis_1e-16_ohm_m2": 62.8, "spin_polarisation_of_current_percent": 81}, "ground_state": {"method": "r²SCAN", "program": "dft", "energy_above_hull_meV_per_atom": 83, "magnetic_order": "ferrimagnetic", "kind_of_order_is_decided_in_this_method": false}, "notes_on_the_results": {"notes": ["The plasma frequency is 2.81 eV in the ab plane and 1.47 along c, with a root mean square of 2.45.", "The resistivity times λ is 26.6 × 10⁻¹⁶ Ω m² in the ab plane and 62.8 along c, with a harmonic mean of 33.0.", "The mean plasma frequency is 2.33 eV for the majority spin and 0.76 eV for the minority spin, which add in squares. In these sums the two spins have 0.12 and 0.19 states per eV and atom, with root-mean-square velocities of 4.71 and 1.26 × 10⁵ m/s. With one relaxation time, the current's spin polarisation is 81%, in favour of the majority spin.", "The remaining notes are on the crystal's structure and ground state.", "The crystal's relaxation moved far from the starting structure.", "The magnetic order is undecided, since the lowest states are too close to rank with confidence."]}, "run_times": {"this_property": ["r²SCAN single point with band energies, 3 runs (7 atoms, 864 k-points, spin-polarised): from 16 s (bands at 98 k-points) to 27 s (bands at 320 k-points) on 16 vCPUs (AMD EPYC), summing to 61 s.", "BoltzTraP2, band interpolation and Boltzmann transport, 2 runs (7 atoms, 10 bands): 6 s (98 irreducible k-points) and 7 s (264 irreducible k-points) on 4 vCPUs (AMD EPYC).", "Together these used 17 vCPU-minutes."]}}